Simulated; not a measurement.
{"formula": "C16H20MnN6O8", "space_group": "P-1", "property": "band gap", "method": {"name": "HSE06, without phonons or spin–orbit coupling", "program": "dft", "known_error": "In our tests on eight chalcogenides of divalent manganese, HSE06 missed the measured gap by 0.3 eV on average, and was about 1 eV too narrow in the one oxide."}, "notes": ["The least direct gap is taken within one spin.", "Excitations within a partly filled d shell can absorb light far below this gap.", "Coordinates of k are in the reciprocal axes of the conventional cell.", "The remaining notes are on the crystal's structure and ground state.", "r²SCAN+rVV10 can choose the wrong magnetic order, or give one to a crystal that really has none."], "caution": "The crystal's structure or ground state is in some doubt; see the notes after the results.", "values": {"band_gap_eV": 2.81, "gap_type": "between opposite spins", "valence_top_at": "zone-boundary point k = (0.5, 0, 0.5)", "conduction_bottom_at": "zone-boundary point k = (0.5, 0, 0.5)", "least_direct_gap_eV": 2.84, "least_direct_gap_at": "zone-boundary point k = (0.5, 0, 0)"}, "structure": {"cell": {"a": 7.42, "b": 7.49, "c": 8.773, "alpha": 84.75, "beta": 72.37, "gamma": 69.05}, "sites": [["Mn", "1a", 0, 0, 0], ["C", "2i", 0.0583, 0.2444, 0.4384], ["C", "2i", 0.109, 0.6522, 0.4438], ["C", "2i", 0.1371, 0.7105, 0.2842], ["C", "2i", 0.1518, 0.0234, 0.6408], ["C", "2i", 0.1932, 0.0773, 0.481], ["C", "2i", 0.2801, 0.8415, 0.6867], ["C", "2i", 0.3109, 0.5935, 0.155], ["C", "2i", 0.3698, 0.954, 0.3663], ["O", "2i", 0.1774, 0.4522, 0.7981], ["O", "2i", 0.2245, 0.1343, 0.0013], ["O", "2i", 0.2313, 0.7881, 0.8331], ["O", "2i", 0.4224, 0.9915, 0.2197], ["N", "2i", 0.0085, 0.871, 0.2435], ["N", "2i", 0.4393, 0.7311, 0.5794], ["N", "2i", 0.477, 0.7929, 0.4257], ["H", "2i", 0.0836, 0.291, 0.3154], ["H", "2i", 0.1687, 0.3756, 0.8939], ["H", "2i", 0.2009, 0.5657, 0.823], ["H", "2i", 0.2217, 0.5252, 0.471], ["H", "2i", 0.2746, 0.0989, 0.0959], ["H", "2i", 0.2583, 0.5124, 0.0911], ["H", "2i", 0.3747, 0.6842, 0.0675], ["H", "2i", 0.3505, 0.0882, 0.9115], ["H", "2i", 0.3983, 0.3018, 0.6535], ["H", "2i", 0.426, 0.4915, 0.2035]], "relaxed_in": "r²SCAN+rVV10", "starting_structure": "a measured one from the Crystallography Open Database"}, "ground_state": {"method": "r²SCAN+rVV10", "program": "dft", "energy_above_hull_meV_per_atom": 173, "band_gap_eV": 1.2, "magnetic_order": "ferromagnetic", "kind_of_order_is_decided_in_this_method": false}, "notes_on_the_results": {"notes": ["The valence top is in the majority spin, and the conduction bottom in the other.", "The remaining notes are on the crystal's structure and ground state.", "Its volume ends 7% smaller than in the measured structure from which it began. The calculation leaves out thermal and zero-point expansion.", "The magnetic order is undecided, since the lowest states are too close to rank with confidence. The spins lie 7.4 Å or more apart and hardly couple, so they would be paramagnetic at all but the lowest temperatures."]}, "run_times": {"this_property": ["HSE06 single point with band energies (51 atoms, 18 k-points, bands at 7 k-points, spin-polarised): 62 s on 16 vCPUs (AMD EPYC)."]}}